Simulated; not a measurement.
{"formula": "Zr3N4", "space_group": "I-43d", "property": "surface energy and band edges", "of": {"face": "(2 1 1)", "terminations": ["N, with N at 0.36 Å and Zr at 0.70 Å beneath it as cut", "N, with Zr at 0.72 Å beneath it as cut"]}, "method": {"name": "r²SCAN on a slab", "program": "dft"}, "notes": ["The cut breaks 35.6 Zr–N (2.22 to 2.49 Å) bonds per nm², for the two new faces together.", "The slab's two sides differ, so its energy and stress are their means, and any pair of numbers is in the order of the terminations.", "The slab is bare and stoichiometric. A learned potential (PET-OMat) chose its cut.", "The remaining notes are on the crystal's structure and ground state.", "The measured crystal that matches it was made under high pressure, and may be only metastable at normal pressure.", "A real form can lie above another if it is made at high pressure or temperature. DFT can also misrank two forms, as r²SCAN puts rutile above anatase, and hcp Co above bcc."], "caution": "Some of these results are doubtful; see the notes after them.", "values": {"mean_surface_energy_J_per_m2": null, "ionisation_energy_eV": null, "electron_affinity_eV": null}, "structure": {"cell": {"a": 6.776}, "sites": [["Zr", "12a", 0.375, 0, 0.25], ["N", "16c", 0.0647, 0.0647, 0.0647]], "relaxed_in": "r²SCAN", "starting_structure": "a measured one from the Crystallography Open Database", "slab": {"atoms": 84, "thickness_A": 16.6, "surface_cell": {"a": 5.87, "b": 9.58, "gamma": 90.0}}}, "ground_state": {"method": "r²SCAN", "program": "dft", "energy_above_hull_meV_per_atom": 61, "magnetic_order": "none"}, "notes_on_the_results": {"notes": ["As cut, the slab has an electric field inside, from a polar cut or from charge that passes between its sides, and it wasn't relaxed. Another termination of this face needn't have one. Such a field tilts a slab's levels, and makes its energy depend on its thickness. So its figures are unreliable, and none is given as a value.", "The remaining notes are on the crystal's structure and ground state.", "The crystal lies 61 meV per atom above another structure of this formula, one from the Materials Project in space group Pnma.", "At its size, the gap in r²SCAN is typically 20 to 40% too narrow, by our tests, and can be under half the real one."], "on_the_method": {"known_error": "None applies, since it gives no value."}}, "run_times": {"this_property": ["The learned potential PET-OMat, first guess at the structure, which DFT may not use (14 atoms): 7 s on 4 vCPUs (AMD EPYC).", "The learned potential PET-OMat, screening and relaxations of candidate slabs, 3 runs (at most 128 atoms): from 1.7 min (1 face) to 2.8 min (8 faces) on 16 vCPUs (Intel Xeon), summing to 6.4 min.", "r²SCAN single point, 18 runs: from 12 s (14 atoms, 195 k-points) to 5.2 min (84 atoms, 60 k-points, cell with vacuum) on 16 vCPUs (AMD EPYC), summing to 26 min.", "r²SCAN single point, 5 runs: from 9 s (14 atoms, 72 k-points) to 1.7 min (14 atoms, 1,440 k-points) on 4 vCPUs (AMD EPYC), summing to 4.2 min.", "r²SCAN relaxation in a fixed cell, 6 runs (cell with vacuum): from 46 s (84 atoms, 6 k-points, 7 steps) to 3.6 min (140 atoms, 12 k-points, 6 steps) on 16 vCPUs, summing to 7.8 min.", "r²SCAN single point with band energies, 3 runs (cell with vacuum): from 72 s (84 atoms, 9 k-points, bands at 16 k-points) to 3.5 min (140 atoms, 15 k-points, bands at 14 k-points) on 16 vCPUs (AMD EPYC), summing to 6.8 min.", "r²SCAN single point with band energies, 2 runs (14 atoms, bands at 1 k-point): 6 s (4×4×4 k-mesh) and 7 s (5×5×5 k-mesh) on 4 vCPUs (AMD EPYC).", "HSE06 single point with band energies (14 atoms, 5×5×5 k-mesh, bands at 1 k-point): 34 s on 16 vCPUs (AMD EPYC).", "HSE06 single point, 3 runs (cell with vacuum): from 8.4 min (56 atoms, 4 k-points) to 97 min (84 atoms, 6 k-points) on 16 vCPUs (AMD EPYC), summing to 2.0 h.", "Together these used 45 vCPU-hours.", "These runs were for 6 cuts of its faces together."]}}